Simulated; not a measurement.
{"formula": "Sc6Rh2Sn", "space_group": "Immm", "property": "plasma frequency and Fermi velocity", "method": {"name": "r²SCAN", "program": "The DFT code and BoltzTraP2 26.3.1", "known_error": "In our tests on 28 metals, its plasma frequencies missed the measured ones by 13% in the median and were mostly too high, most of all in the magnets Fe and FeSn, at 1.7 and 2.6 times the measured."}, "notes": ["BoltzTraP2 interpolated the bands from 1728 irreducible k-points. The sums over the Fermi surface are at 300 K, without spin–orbit coupling. The plasma frequency is Drude's, unscreened. All electrons are taken to have one mean free path λ, which isn't calculated. Correlations that make electrons heavier are left out."], "structure": {"cell": {"a": 8.867, "b": 8.969, "c": 9.648}, "sites": [["Sc", "8l", 0, 0.2912, 0.2371], ["Sc", "8m", 0.1972, 0, 0.1717], ["Sc", "8n", 0.2886, 0.3149, 0], ["Rh", "4g", 0, 0.1632, 0], ["Rh", "4i", 0, 0, 0.3632], ["Sn", "2b", 0, 0.5, 0.5], ["Sn", "2d", 0.5, 0, 0.5]], "relaxed_in": "r²SCAN", "starting_structure": "a calculated one from the Alexandria database"}, "values": {"plasma_frequency_eV": 1.53, "rms_fermi_velocity_1e5_m_per_s": 1.71, "resistivity_times_mean_free_path_1e-16_ohm_m2": 40.3, "lowest_plasma_frequency_eV": 1.51, "highest_plasma_frequency_eV": 1.55, "resistivity_times_mean_free_path_along_best_axis_1e-16_ohm_m2": 36.2, "resistivity_times_mean_free_path_along_worst_axis_1e-16_ohm_m2": 42.9}, "ground_state": {"method": "r²SCAN", "program": "dft", "energy_above_hull_meV_per_atom": 35, "magnetic_order": "none"}, "notes_on_the_results": {"notes": ["The plasma frequency is 1.55 eV along c, 1.52 along a and 1.51 along b, with a root mean square of 1.53. On their own k-mesh, these sums have 0.65 states per eV and atom at the Fermi level.", "The resistivity times λ is 36.2 × 10⁻¹⁶ Ω m² along a, 42.5 along b and 42.9 along c, with a harmonic mean of 40.3."]}, "run_times": {"this_property": ["r²SCAN single point with band energies, 10 runs (18 atoms, 5×5×5 k-mesh): from 15 s (bands at 38 k-points) to 85 s (bands at 864 k-points) on 16 vCPUs (AMD EPYC), summing to 8.1 min.", "BoltzTraP2, band interpolation and Boltzmann transport, 5 runs (18 atoms, 8 bands): from 3 s (102 irreducible k-points) to 22 s (1,728 irreducible k-points) on 4 vCPUs (Intel Xeon), summing to 39 s.", "Together these used 2.2 vCPU-hours."]}}